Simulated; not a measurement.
{"formula": "Ac4O4Se3", "space_group": "Amm2", "property": "relaxed structure and formation energy", "method": {"name": "r²SCAN", "program": "dft", "known_error": "On oxides and halides in our tests, it missed measured formation enthalpies by 0.07 eV per atom and volumes by 1% on average."}, "notes": ["A learned potential took the relaxation's first steps, and DFT finished it. No distortion of lower symmetry was looked for, except any that an order of spins or orbitals brings, so the crystal may be unstable against one.", "The values with spin–orbit coupling rest on a further run, with no atom moved. All the others leave it out.", "The hull is built from a list of measured and predicted phases of these elements, in the same method. Most of those were relaxed by a learned potential and then loosely by DFT, which in a few left the potential's cell as it was.", "A label such as Ac1 counts that element's sites, in the structure's order.", "The formation energy is relative to fcc Ac, O₂ molecules and trigonal Se.", "Our list of phases has no other structure of this formula, so none was compared.", "Actinium has no stable isotope, so this crystal is radioactive.", "The gap in r²SCAN is typically 20 to 30% too narrow, by our tests."], "values": {"formation_energy_eV_per_atom": -3.1, "energy_above_hull_meV_per_atom": 0, "cohesive_energy_eV_per_atom": 6.1, "band_gap_eV": 1.87, "gap_is_direct": false, "least_direct_gap_eV": 1.9, "density_g_per_cm3": 7.8, "volume_Å3_per_atom": 23.4, "magnetic_order": "none", "formation_energy_with_spin_orbit_eV_per_atom": -3.096, "band_gap_with_spin_orbit_eV": 1.86, "least_direct_gap_with_spin_orbit_eV": 1.88, "dimensions_of_bonding": 3, "is_polar": true, "nearest_neighbours_Å": {"Ac–O": 2.45, "Se–Se": 2.5}, "neighbours": {"Ac1": "4 O (2 at 2.45 and 2 at 2.48 Å) and 2 Se at 3.35 Å", "Ac2 and Ac3": "4 O at 2.47 to 2.52 Å and 4 Se at 3.31 to 3.43 Å", "O1 and O3": "4 Ac at 2.45 to 2.51 Å", "O2": "4 Ac (2 at 2.51 and 2 at 2.52 Å)", "Se1": "2 Se at 3.20 Å and 6 Ac (2 at 3.35 and 4 at 3.43 Å)", "Se2": "1 Se at 2.50 Å and 4 Ac (2 at 3.31 and 2 at 3.34 Å)"}, "shortest_distances_of_other_pairs_Å": {"Ac–Ac": 3.92}, "lowest_mixture_of_other_formulas": [{"formula": "Ac2O2Se", "space_group": "I4/mmm", "share_of_atoms": 0.909, "formation_energy_eV_per_atom": -3.364, "structure_is_from": "our own calculations"}, {"formula": "Se", "share_of_atoms": 0.091}], "energy_above_that_mixture_meV_per_atom": -42}, "structure": {"cell": {"a": 8.783, "b": 4.253, "c": 13.781}, "sites": [["Ac", "2a", 0, 0, 0], ["Ac", "2b", 0.5, 0, 0.0173], ["Ac", "4c", 0.2367, 0, 0.6874], ["O", "2a", 0, 0, 0.5881], ["O", "2b", 0.5, 0, 0.6147], ["O", "4c", 0.2435, 0, 0.0911], ["Se", "2a", 0, 0, 0.312], ["Se", "4c", 0.3576, 0, 0.3576]], "relaxed_in": "r²SCAN", "before_relaxation": {"source": "a guess, made by putting other elements into another crystal's structure, and relaxing or resizing it with learned potentials", "space_group": "Amm2", "cell": {"a": 8.713, "b": 4.223, "c": 13.581}, "sites": [["Ac", "2a", 0, 0, 0], ["Ac", "2b", 0.5, 0, 0.0085], ["Ac", "4c", 0.2433, 0, 0.6882], ["O", "2a", 0, 0, 0.5918], ["O", "2b", 0.5, 0, 0.6106], ["O", "4c", 0.2469, 0, 0.0911], ["Se", "2a", 0, 0, 0.3169], ["Se", "4c", 0.3313, 0, 0.3598]]}}, "notes_on_the_results": {"notes": ["Through its 4 O and 2 Se, Ac1 shares edges with 8 Ac, and corners with 6 Ac (Ac–O/Se–Ac 125 to 141°). Through its 4 O and 4 Se, Ac2 shares faces with 2 Ac, edges with 6 Ac, and corners with 6 Ac. Through its 4 O and 4 Se, Ac3 shares faces with 3 Ac, edges with 6 Ac, and corners with 7 Ac.", "No moments survive from a start with parallel spins.", "The band gap is indirect, from a point near k = (0.5, 0.35, 1) to the zone-boundary point k = (0.5, 0, 0). The least direct gap lies at the zone-boundary point k = (0.5, 0, 0). Here k is in the reciprocal axes of the conventional cell."]}, "run_times": {"relaxation_and_ground_state": ["The learned potential PET-MAD, first guess at the structure, which DFT may not use (11 atoms): 16 s on 4 vCPUs (AMD EPYC).", "r²SCAN single point, 3 runs (11 atoms): from 29 s (45 k-points) to 79 s (40 k-points, spin-polarised) on 4 vCPUs (Intel Xeon), summing to 2.9 min.", "r²SCAN relaxation (11 atoms, 96 k-points, 10 steps): 2.1 min on 16 vCPUs (Intel Xeon).", "r²SCAN single point with band energies, 3 runs (11 atoms, 40 k-points): from 43 s (bands at 22 k-points) to 66 s (bands at 64 k-points) on 4 vCPUs (Intel Xeon), summing to 2.8 min.", "r²SCAN+SOC single point with band energies (11 atoms, 45 k-points, bands at 11 k-points): 58 s on 16 vCPUs (Intel Xeon).", "Together these used 73 vCPU-minutes."]}}